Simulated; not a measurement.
{"material": "amorphous Sc₀.₇Nb₀.₃O₁.₈ on Si", "family": "amorphous insulators on silicon, germanium and other cubic channels", "design": {"channel": "Si", "host": "Sc", "guest": "Nb", "share": 0.3, "nitrogen": 0}, "what": "one cell of amorphous Sc₀.₇Nb₀.₃O₁.₈", "formula": "Nb11Sc25O65", "method": "Quenched from the melt with the learned potential PET-MAD, which also gave the vibrations, and relaxed with its cell in r²SCAN (our DFT code). The gap with vibrations is from one snapshot, so its difference from the gap at rest is noisy. A gap is at Γ. It passes over one filled level for every 20 anions, and up to as many empty ones that are spread over fewer than ten atoms. The number of empty levels that are passed over is 2 in r²SCAN, 2 in HSE06, and in dielectric-dependent PBE0 2 at rest and 1 in the snapshot. So those four gaps may not all end on the same level. With 1 empty level passed over in each, and the same filled ones, the gaps would be 3.64, 4.71, 5.30 and 5.16 eV. Our DFT code is version 0.2.0, and VASP is version 6.6.1, in our patched build r10. PET-MAD gives forces in two ways, as the gradient of its energy and by a quicker direct prediction, which needn't agree with it. This cell was quenched with the gradient, and the glasses in the method's own check against measurements with the direct forces. The optical permittivity is from r²SCAN in VASP.", "check_against_measurements": {"summary": "This method failed its check, against internal photoemission from one group on 12 channels and photoemission from seven groups on silicon. Between channels, a change in the insulator's conduction edge over the channel's valence edge was 0.68 eV off (root mean square), where 0.5 was allowed and predicting no change gives 0.70. A change of insulator was 0.69 eV off for electrons, against 0.64, and 0.87 for holes, against 0.92. Without silica, both were about twice as far off as predicting no change. Against internal photoemission, the conduction edges of insulators other than silica lay 0.5 eV too low on silicon, on average, and 0.5 eV too high on germanium. Barriers for holes were 0.7 eV too high on average, and Al₂O₃'s and HfO₂'s on silicon 0.9 to 2.3 eV too high. Nine of the alloy channels weren't compared, SiGe among them. The channel's gap, which the barrier for electrons subtracts, is unchecked, as are the density, the permittivity and the bonds.", "properties": {}}, "caveats": ["By our own rule, a cell is partly crystallised if its cations' strongest Bragg peak is over half a perfect crystal's. Glassy ones have 0.15 to 0.4 of it, and some lie between.", "The hybrid's gaps of these glasses can miss those of real films by about 2 eV either way. Silica's is 9.9 eV against a measured 8.9 (Afanas'ev and Stesmans, 2000)."], "quench_ps": 13.8, "partly_crystallised": false, "density_g_cm3": 4.091, "optical_permittivity_zz": 4.333, "gap_ev": {"r2scan": 3.833, "hse06": 4.918, "dielectric_dependent_pbe0": 5.511, "dielectric_dependent_pbe0_with_vibrations": 5.164}, "cations": {"Nb": {"anions_around": 5.909, "median_bond_angstrom": 1.972}, "Sc": {"anions_around": 6.08, "median_bond_angstrom": 2.126}}, "largest_force_left_ev_angstrom": 0.025, "structure_from_learned_potential": {"lattice_angstrom": [[10.902, 0.0, 0.0], [0.0, 10.902, 0.0], [0.0, 0.0, 10.902]], "sites_fractional": [["O", 0.3231, 0.7267, 0.1403], ["Nb", 0.0145, 0.3036, 0.2802], ["Sc", 0.5324, 0.3998, 0.3057], ["Sc", 0.9913, 0.9523, 0.0299], ["O", 0.4547, 0.4307, 0.4728], ["O", 0.9149, 0.3089, 0.1302], ["O", 0.9739, 0.8563, 0.1905], ["Nb", 0.6428, 0.0836, 0.6846], ["Nb", 0.1186, 0.746, 0.206], ["Sc", 0.4311, 0.9872, 0.5443], ["O", 0.6783, 0.8233, 0.8415], ["O", 0.4279, 0.4354, 0.7413], ["Sc", 0.6818, 0.9671, 0.9893], ["Sc", 0.2294, 0.7001, 0.9681], ["O", 0.1488, 0.6252, 0.8083], ["O", 0.9777, 0.4488, 0.8731], ["O", 0.292, 0.8696, 0.5504], ["O", 0.6308, 0.9819, 0.5309], ["Sc", 0.1986, 0.7633, 0.6673], ["O", 0.5661, 0.6553, 0.9823], ["Sc", 0.4581, 0.2163, 0.056], ["Nb", 0.7545, 0.6867, 0.9163], ["O", 0.7127, 0.438, 0.3634], ["O", 0.4619, 0.9019, 0.3656], ["O", 0.6637, 0.3113, 0.1699], ["Sc", 0.8324, 0.732, 0.1951], ["O", 0.3443, 0.5313, 0.9558], ["Sc", 0.6489, 0.8222, 0.4201], ["O", 0.1567, 0.3799, 0.2252], ["Sc", 0.1643, 0.5173, 0.4785], ["O", 0.3694, 0.1374, 0.9158], ["O", 0.8074, 0.8189, 0.0279], ["Sc", 0.2833, 0.2341, 0.2878], ["O", 0.6994, 0.5119, 0.8624], ["O", 0.8045, 0.2923, 0.9092], ["O", 0.1047, 0.1583, 0.3036], ["O", 0.3574, 0.1119, 0.1756], ["Sc", 0.1524, 0.9998, 0.4538], ["O", 0.5955, 0.0939, 0.1085], ["O", 0.0115, 0.1854, 0.7623], ["O", 0.4958, 0.9313, 0.7195], ["O", 0.7199, 0.228, 0.6347], ["Sc", 0.344, 0.7465, 0.4153], ["O", 0.8634, 0.195, 0.3337], ["O", 0.4799, 0.5637, 0.229], ["O", 0.9517, 0.9323, 0.8502], ["Nb", 0.2149, 0.1429, 0.8541], ["O", 0.2185, 0.3341, 0.4666], ["O", 0.3149, 0.7925, 0.8275], ["Nb", 0.7981, 0.4966, 0.4909], ["O", 0.0511, 0.8817, 0.5911], ["O", 0.7961, 0.6656, 0.468], ["Sc", 0.297, 0.5212, 0.1747], ["O", 0.7976, 0.5908, 0.0691], ["O", 0.1688, 0.8433, 0.3489], ["O", 0.2989, 0.1017, 0.4679], ["O", 0.2952, 0.6298, 0.5686], ["O", 0.4867, 0.1485, 0.6362], ["O", 0.9778, 0.4087, 0.4198], ["Sc", 0.9864, 0.268, 0.9475], ["O", 0.5131, 0.6544, 0.7582], ["O", 0.2512, 0.2477, 0.7031], ["O", 0.6717, 0.4861, 0.6071], ["O", 0.5514, 0.3671, 0.9652], ["O", 0.8956, 0.4342, 0.6416], ["Sc", 0.5073, 0.7238, 0.1467], ["Sc", 0.3852, 0.2719, 0.5406], ["Sc", 0.4984, 0.0572, 0.2747], ["Sc", 0.8154, 0.0606, 0.4632], ["O", 0.4707, 0.2203, 0.3671], ["Nb", 0.5027, 0.5096, 0.8836], ["Sc", 0.7435, 0.411, 0.0303], ["O", 0.8345, 0.066, 0.0743], ["Nb", 0.7574, 0.165, 0.1938], ["O", 0.661, 0.7786, 0.2413], ["Nb", 0.4879, 0.8146, 0.8386], ["O", 0.5207, 0.7058, 0.4818], ["O", 0.8404, 0.8913, 0.4149], ["Nb", 0.9888, 0.0111, 0.708], ["O", 0.9836, 0.6646, 0.3004], ["O", 0.0154, 0.1093, 0.5306], ["Sc", 0.7596, 0.3684, 0.7461], ["O", 0.1359, 0.8357, 0.0425], ["O", 0.2311, 0.6105, 0.3312], ["O", 0.3899, 0.351, 0.1768], ["O", 0.1734, 0.3132, 0.9195], ["O", 0.128, 0.4424, 0.6621], ["O", 0.0899, 0.1067, 0.9836], ["Sc", 0.2466, 0.4258, 0.8013], ["O", 0.1768, 0.0062, 0.7539], ["O", 0.6876, 0.0601, 0.3137], ["O", 0.8797, 0.6735, 0.7966], ["Sc", 0.4872, 0.565, 0.5903], ["Sc", 0.0912, 0.2696, 0.599], ["Nb", 0.9991, 0.5527, 0.7451], ["O", 0.1333, 0.603, 0.1002], ["O", 0.045, 0.6429, 0.5773], ["O", 0.51, 0.8809, 0.0002], ["O", 0.6563, 0.0812, 0.8519], ["O", 0.8226, 0.0167, 0.6536], ["Sc", 0.9622, 0.7636, 0.4595]]}, "structure_after_r2scan": {"lattice_angstrom": [[10.896, 0.065, 0.086], [0.065, 10.926, -0.229], [0.086, -0.229, 10.869]], "sites_fractional": [["O", 0.3153, 0.7296, 0.141], ["Nb", 0.0062, 0.3129, 0.2706], ["Sc", 0.5238, 0.4097, 0.3071], ["Sc", 0.9972, 0.9638, 0.0308], ["O", 0.4499, 0.4294, 0.4771], ["O", 0.9085, 0.3162, 0.1231], ["O", 0.9761, 0.8723, 0.1896], ["Nb", 0.6454, 0.0763, 0.6839], ["Nb", 0.1182, 0.7616, 0.2025], ["Sc", 0.4382, 0.97, 0.5471], ["O", 0.6733, 0.8187, 0.8459], ["O", 0.432, 0.4348, 0.7454], ["Sc", 0.6842, 0.9675, 0.9884], ["Sc", 0.227, 0.6996, 0.9655], ["O", 0.1514, 0.6215, 0.8056], ["O", 0.9848, 0.4536, 0.8769], ["O", 0.2966, 0.8571, 0.5511], ["O", 0.6319, 0.9668, 0.5335], ["Sc", 0.2004, 0.7534, 0.668], ["O", 0.5648, 0.6527, 0.9975], ["Sc", 0.4644, 0.2177, 0.0578], ["Nb", 0.7521, 0.6836, 0.9209], ["O", 0.7052, 0.4478, 0.361], ["O", 0.4685, 0.8825, 0.35], ["O", 0.6573, 0.3133, 0.1674], ["Sc", 0.8382, 0.7408, 0.1932], ["O", 0.3395, 0.5318, 0.9602], ["Sc", 0.6536, 0.8082, 0.4237], ["O", 0.1499, 0.3933, 0.2269], ["Sc", 0.1671, 0.5102, 0.4801], ["O", 0.3743, 0.1389, 0.9132], ["O", 0.8053, 0.8215, 0.0288], ["Sc", 0.2749, 0.2445, 0.2777], ["O", 0.6967, 0.5113, 0.8617], ["O", 0.8078, 0.2973, 0.8999], ["O", 0.098, 0.1724, 0.2805], ["O", 0.3575, 0.1159, 0.1707], ["Sc", 0.1695, 0.9803, 0.4729], ["O", 0.5941, 0.0908, 0.1148], ["O", 0.0128, 0.1874, 0.7582], ["O", 0.4963, 0.9328, 0.7263], ["O", 0.7235, 0.2165, 0.6263], ["Sc", 0.3538, 0.7267, 0.409], ["O", 0.8609, 0.2007, 0.3331], ["O", 0.4614, 0.5848, 0.2548], ["O", 0.9521, 0.9398, 0.851], ["Nb", 0.2216, 0.1459, 0.8501], ["O", 0.2193, 0.3217, 0.4608], ["O", 0.3116, 0.7954, 0.8281], ["Nb", 0.7978, 0.4943, 0.489], ["O", 0.0535, 0.873, 0.5952], ["O", 0.794, 0.6642, 0.4829], ["Sc", 0.288, 0.5283, 0.1749], ["O", 0.8026, 0.5925, 0.0666], ["O", 0.1839, 0.8483, 0.3427], ["O", 0.3175, 0.084, 0.4621], ["O", 0.2976, 0.6192, 0.5713], ["O", 0.4925, 0.1422, 0.6306], ["O", 0.9676, 0.4188, 0.4178], ["Sc", 0.9886, 0.2747, 0.9397], ["O", 0.5087, 0.6534, 0.7702], ["O", 0.2576, 0.2459, 0.6979], ["O", 0.6688, 0.4774, 0.6063], ["O", 0.5524, 0.3684, 0.9661], ["O", 0.8905, 0.4341, 0.6456], ["Sc", 0.5012, 0.7381, 0.1594], ["Sc", 0.3912, 0.2624, 0.5323], ["Sc", 0.4881, 0.0557, 0.2785], ["Sc", 0.8199, 0.0593, 0.4583], ["O", 0.4659, 0.2286, 0.357], ["Nb", 0.5019, 0.5115, 0.8917], ["Sc", 0.7434, 0.4116, 0.0289], ["O", 0.8317, 0.0697, 0.0769], ["Nb", 0.7491, 0.1681, 0.1993], ["O", 0.6662, 0.7637, 0.2444], ["Nb", 0.4841, 0.8192, 0.8442], ["O", 0.5218, 0.7066, 0.4985], ["O", 0.8389, 0.8854, 0.4098], ["Nb", 0.9898, 0.0116, 0.708], ["O", 0.9831, 0.6808, 0.2993], ["O", 0.024, 0.0988, 0.5256], ["Sc", 0.7511, 0.3642, 0.7387], ["O", 0.1376, 0.8432, 0.0376], ["O", 0.2236, 0.6085, 0.3377], ["O", 0.3866, 0.3606, 0.1744], ["O", 0.178, 0.3159, 0.9141], ["O", 0.1264, 0.4348, 0.659], ["O", 0.0942, 0.1137, 0.9772], ["Sc", 0.2488, 0.4277, 0.7969], ["O", 0.1803, 0.0131, 0.739], ["O", 0.6806, 0.0691, 0.3226], ["O", 0.8791, 0.6722, 0.8001], ["Sc", 0.4885, 0.5624, 0.5987], ["Sc", 0.0996, 0.2594, 0.5969], ["Nb", 0.9975, 0.5481, 0.7454], ["O", 0.1265, 0.6129, 0.099], ["O", 0.0472, 0.6366, 0.5788], ["O", 0.5065, 0.8842, 0.0073], ["O", 0.6599, 0.0807, 0.8522], ["O", 0.8269, 0.0111, 0.6479], ["Sc", 0.956, 0.7584, 0.4687]]}, "run_times": ["r²SCAN and HSE06 on the channel's crystal in our DFT code (8 atoms): 26 s on 16 vCPUs (Intel Xeon).", "melt and quench of the insulator on the channel with PET-MAD, 10 runs (216 atoms): 394 to 1,164 s each on 16 vCPUs (AMD EPYC, Intel Xeon).", "r²SCAN relaxation of the stack in our DFT code, 10 runs (216 atoms): 135 to 239 s each on 16 vCPUs (AMD EPYC, Intel Xeon).", "melt, quench and vibrations of the glass with PET-MAD, on its energy's gradient, 6 runs (101 atoms): 2,980 to 3,266 s each on 4 vCPUs (AMD EPYC).", "r²SCAN relaxation of the glass in our DFT code, 6 runs (101 atoms): 115 to 374 s each on 16 vCPUs (AMD EPYC, Intel Xeon).", "levels of the glass in our DFT code, once with HSE06 and twice with dielectric-dependent PBE0, 6 runs (101 atoms): 223 to 520 s each on 16 vCPUs (AMD EPYC, Intel Xeon)."]}